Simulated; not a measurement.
{"formula": "In2AlN3", "space_group": "Cmc2_1", "property": "Pockels effect", "method": {"name": "r²SCAN perturbation theory for χ⁽²⁾, the Raman tensors, the Born charges and the vibrations at Γ, in a clamped cell at 0 K and at low optical frequency", "program": "The DFT code, with our own scripts for combining those by Veithen, Gonze and Ghosez's formula", "known_error": "In our tests on three crystals whose gaps in r²SCAN are under 1.5 eV, CdSe's r was 0.9 times the measured one, GaAs's 1.4 times, and CuCl's had the wrong sign."}, "notes": ["r is in Voigt's notation, with x, y and z along a, b and c. Symmetry gives the entries that aren't listed, and all change sign in the inverted crystal.", "Each largest value is over all polarisations of the light and directions of the field. The field's sense, which isn't given, is the one that makes r positive, and its parts' signs follow that.", "A field E changes the refractive index n by −n³rE/2.", "The remaining notes are on the crystal's structure and ground state.", "The gap in r²SCAN is typically 20 to 30% too narrow, by our tests."], "structure": {"cell": {"a": 10.206, "b": 5.874, "c": 5.442}, "sites": [["In", "8b", 0.1619, 0.1736, 0], ["Al", "4a", 0, 0.341, 0.4976], ["N", "4a", 0, 0.3681, 0.1487], ["N", "8b", 0.1512, 0.1817, 0.601]], "relaxed_in": "r²SCAN", "starting_structure": "a calculated one from the Alexandria database"}, "values": {"largest_r_pm_per_V": 2.01, "largest_n3r_pm_per_V": 30.7, "largest_n3r_over_the_permittivity_along_the_field_pm_per_V": 2.54, "of_the_largest_r": {"light_polarised": "along c", "field": "along c", "electrons_part_pm_per_V": 0.57, "ions_part_pm_per_V": 1.44, "clamped_permittivity_along_the_field": 12.1, "vibrations_that_give_most": [{"frequency_cm-1": 482, "part_pm_per_V": 1.43, "kinetic_energy": "85% on N and 11% on Al"}]}, "r_pm_per_V": {"r33": -2.01, "r13": 1.27, "r51": 0.75, "r23": 0.74, "r42": 0.33}, "electrons_parts_pm_per_V": {"r33": -0.57, "r13": 0.25, "r51": 0.25, "r23": -0.19, "r42": -0.18}, "ions_parts_pm_per_V": {"r33": -1.44, "r13": 1.02, "r51": 0.5, "r23": 0.93, "r42": 0.52}, "refractive_indices_for_light_polarised": {"along a": 2.459, "along b": 2.462, "along c": 2.48}}, "ground_state": {"method": "r²SCAN", "program": "dft", "energy_above_hull_meV_per_atom": 12, "magnetic_order": "none"}, "notes_on_the_results": {"notes": ["The electrons' response keeps r²SCAN's own gap, which is about 1.4 eV on its k-mesh, though a mesh can miss the band edges. The cell is clamped, as above its acoustic resonances, so the part that a piezoelectric strain adds is left out.", "The product n³r is largest for about the same light and field as r.", "The ratio of n³r to the clamped permittivity along the field is largest for about the same light and field as r."]}, "run_times": {"this_property": ["r²SCAN DFPT Raman tensors and χ⁽²⁾ with their ground state (12 atoms, 80 k-points, 392-point k-mesh for the density and further k-points of its own for the field's response): 7.5 min on 16 vCPUs (AMD EPYC).", "r²SCAN DFPT Γ-point phonons, permittivity and Born charges with their ground state (12 atoms, 144 k-points, 576-point k-mesh for the density and further k-points of its own for the field's response): 8.1 min on 4 vCPUs (Intel Xeon 6975P-C).", "Together these used 2.5 vCPU-hours."]}}